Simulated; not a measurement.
{"formula": "La6CoRh", "space_group": "R-3", "property": "magnetic ground state among collinear orders", "method": {"name": "r²SCAN", "program": "dft", "known_error": "On metals of V to Ni other than oxides and halides in our tests, it told rightly whether a magnet has a net moment or is an antiferromagnet in 82 of 96, made strong magnets' net moments 14% too large on average, and gave moments to 13 of 22 that have no magnetic order. Its competing phases and elements may have used any of our builds. Put on one zero, their energies agreed within 0.13 meV per atom in nine of ten, but about one magnetic run in fifty ended in another state."}, "notes": ["r²SCAN puts the magnetic metals Cr, Fe and Co too low in energy beside many of their compounds, so one that has been made can seem unstable, most of all where that element is among its competing phases."], "values": {"magnetic_order": "none", "kind_of_order_is_decided_in_this_method": true, "net_moment_μB_per_formula_unit": 0.0}, "structure": {"cell": {"a": 6.876, "c": 19.881}, "sites": [["La", "18f", 0.0003, 0.3269, 0.9185], ["Co", "3a", 0, 0, 0], ["Rh", "3b", 0, 0, 0.5]], "relaxed_in": "r²SCAN", "starting_structure": "a calculated one from the Alexandria database"}, "ground_state": {"method": "r²SCAN", "program": "dft", "energy_above_hull_meV_per_atom": 75}, "notes_on_the_results": {"notes": ["No lower state came from starting with parallel or opposed spins. The first, coarse run had moments, which died in the relaxation."]}}